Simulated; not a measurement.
{"material": "amorphous In₅₁Zn₄₉ oxide", "family": "amorphous oxide semiconductors", "design": {"base": "Zn", "second": "In", "second_percent": 51, "third": null, "third_percent": 0, "fourth": null, "fourth_percent": 0}, "nominal_atomic_percent": {"In": 22.62, "O": 55.65, "Zn": 21.73}, "method": "One cell of this glass, which learned potentials quenched from the melt and DFT then relaxed. One cell's values scatter about the glass's. Springs kept the hot anions from pairing. So fast a quench leaves more disorder than a real glass has, and the composition may really crystallise or unmix. VASP then calculated the cells in r²SCAN+rVV10 at one k-point, without spin. A cell counts as relaxed if no force is over 0.15 eV/Å. A learned potential proposes how the ions follow a strain or a field, and directions in which it slides are pinned. That can leave one cell's modulus a fifth too high. The moduli are Voigt's averages, an upper bound. Neighbours are counted within 1.32 times the cation's usual distance to its three nearest anions, and their means are over the cations. The mean bond length averages each kind of bond's median. The formation energy is from the elements' crystals and molecules, whose runs had their own cutoff and k-meshes, with no correction. The electrons' responses are plain r²SCAN's. The spectrum is of independent electrons on a finer mesh, with the empty bands raised by HSE06's shift. Tauc's line is fitted where α is 30,000 to 200,000 per cm, and no gap is given where it ends well below the cells' lowest transitions. The index is at 633 nm, from ε∞ in a finite field, with that spectrum's dispersion.", "check_against_measurements": {"summary": "Against measurements on dense films and bulk glasses of oxides and oxynitrides, this method's mean error, and its root-mean-square error in a change, were: density 1% low and 5% (45 cases); Young's modulus 18% low and 21% (29 cases); index 1% high and 3% (34 cases); dielectric constant κ 3% low and 37% (76 cases); Tauc gap 13% low and 23% (31 cases, and 1 with no value). Over amorphous materials of all sorts, they were 1% high and 2% for 50 bond lengths, and 1% high and 13% for 53 coordination numbers. No formation energy or thermal conductivity was compared.", "properties": {"density": {"bar": "met", "least_change_taken_as_resolved": "12%"}, "Young's modulus": {"bar": "missed, with an error in a change of 21% (23% among films), against a bar of 11% and 64% for predicting no change", "least_change_taken_as_resolved": "26%"}, "refractive index": {"bar": "missed, with an error in a change of 4.1% among films, against a bar of 3.5% and 19% for predicting no change", "least_change_taken_as_resolved": "7%"}, "dielectric constant κ": {"bar": "missed, with an error in a change of 37% (45% among films), against a bar of 15% and 90% for predicting no change", "least_change_taken_as_resolved": "57%"}, "mean bond length": {"bar": "missed, with an error in a change of 2.7% among films, against a bar of 2% and 22% for predicting no change", "least_change_taken_as_resolved": "4%"}, "mean coordination number": {"bar": "missed, with an error in a change of 13% (15% among films), against a bar of 10% and 69% for predicting no change", "least_change_taken_as_resolved": "17%"}}}, "atoms_in_the_cell": {"In": 22, "O": 54, "Zn": 21}, "density_g_per_cm3": 6.317, "youngs_modulus_gpa": 101.914, "mean_coordination": 5.023, "mean_bond_length_angstrom": 2.094, "formation_energy_ev_per_atom": -1.662, "bulk_modulus_gpa": 108.727, "shear_modulus_gpa": 37.921, "failures": [], "structure_from_the_learned_potential": {"cubic_cell_side_angstrom": 10.792, "positions_angstrom": {"In": [[5.837, 5.792, 3.143], [1.042, 3.697, 7.381], [6.289, 8.032, 0.822], [6.013, 0.96, 8.02], [2.441, 0.942, 7.936], [3.001, 8.498, 1.126], [8.948, 9.367, 4.942], [6.43, 3.73, 10.594], [9.185, 6.054, 2.719], [1.266, 1.241, 4.791], [4.617, 0.319, 0.323], [4.086, 6.034, 6.072], [2.586, 5.973, 3.155], [4.197, 2.762, 5.173], [1.477, 6.972, 8.478], [8.118, 9.147, 8.181], [9.492, 1.436, 7.733], [7.87, 0.459, 0.33], [4.394, 8.927, 8.514], [0.272, 6.433, 5.271], [10.776, 8.858, 2.274], [9.162, 3.429, 5.182]], "O": [[4.865, 4.178, 6.62], [8.099, 5.042, 4.253], [10.134, 3.171, 8.719], [6.15, 1.709, 0.45], [1.417, 9.913, 0.893], [8.714, 2.206, 1.174], [3.836, 10.262, 2.21], [2.779, 2.452, 3.686], [7.53, 5.406, 7.512], [2.428, 2.947, 8.963], [0.398, 7.852, 6.748], [5.041, 5.188, 9.791], [0.658, 1.646, 2.743], [2.91, 4.505, 1.582], [2.415, 8.806, 8.04], [10.115, 7.055, 1.142], [5.923, 4.072, 1.879], [8.226, 4.688, 10.254], [7.88, 2.386, 6.583], [4.13, 4.918, 4.13], [2.453, 2.385, 6.393], [1.853, 10.542, 6.11], [10.654, 2.212, 6.011], [5.305, 1.27, 6.115], [7.34, 6.817, 2.117], [10.402, 10.306, 3.815], [4.539, 6.965, 1.763], [4.157, 0.299, 8.953], [9.563, 10.291, 1.09], [0.467, 5.133, 3.519], [7.342, 7.709, 9.756], [6.128, 9.662, 7.524], [7.911, 0.446, 9.016], [9.318, 10.359, 6.776], [0.521, 0.458, 8.7], [0.469, 3.952, 0.741], [9.834, 7.624, 3.976], [3.232, 1.839, 0.844], [6.51, 10.02, 1.372], [4.952, 7.168, 7.603], [10.259, 4.889, 6.414], [5.788, 2.872, 8.762], [1.75, 7.738, 2.567], [8.058, 8.023, 6.333], [10.589, 6.03, 9.306], [8.386, 1.962, 3.858], [2.44, 6.998, 5.116], [5.545, 1.795, 3.431], [9.938, 8.862, 9.24], [6.901, 10.026, 4.498], [2.423, 5.35, 7.516], [2.281, 6.857, 10.522], [5.808, 6.933, 4.97], [4.598, 8.93, 10.57]], "Zn": [[2.18, 0.637, 1.994], [6.298, 6.33, 8.735], [1.183, 3.505, 2.606], [9.207, 4.945, 8.405], [4.014, 3.992, 8.441], [0.055, 10.239, 10.345], [9.647, 1.001, 2.593], [5.589, 10.598, 3.084], [6.187, 8.678, 5.787], [2.088, 3.158, 0.019], [0.22, 9.611, 7.573], [9.244, 7.233, 10.18], [7.118, 2.588, 2.451], [0.705, 5.84, 0.345], [4.2, 2.955, 2.248], [2.14, 8.696, 5.955], [3.808, 5.731, 0.324], [9.613, 3.388, 10.703], [6.648, 3.718, 7.224], [6.926, 1.206, 5.025], [7.569, 6.247, 5.759]]}}, "structure_relaxed_by_dft": {"cubic_cell_side_angstrom": 10.778, "positions_angstrom": {"In": [[5.834, 5.775, 3.152], [1.037, 3.69, 7.373], [6.278, 8.022, 0.827], [6.003, 0.95, 7.998], [2.45, 0.943, 7.899], [2.999, 8.495, 1.13], [8.973, 9.357, 4.958], [6.441, 3.724, 10.579], [9.17, 6.048, 2.716], [1.23, 1.218, 4.77], [4.603, 0.327, 0.315], [4.078, 6.004, 6.073], [2.589, 5.967, 3.151], [4.185, 2.73, 5.147], [1.482, 6.961, 8.473], [8.109, 9.123, 8.182], [9.477, 1.427, 7.728], [7.857, 0.466, 0.326], [4.381, 8.916, 8.502], [0.275, 6.422, 5.266], [10.766, 8.853, 2.272], [9.154, 3.424, 5.163]], "O": [[4.857, 4.145, 6.607], [8.063, 5.028, 4.24], [10.105, 3.169, 8.699], [6.135, 1.713, 0.458], [1.428, 9.918, 0.905], [8.687, 2.23, 1.14], [3.842, 10.253, 2.205], [2.787, 2.371, 3.644], [7.512, 5.401, 7.502], [2.431, 2.937, 8.93], [0.393, 7.843, 6.736], [5.032, 5.157, 9.786], [0.626, 1.668, 2.723], [2.887, 4.505, 1.584], [2.39, 8.81, 8.055], [10.103, 7.047, 1.142], [5.915, 4.079, 1.867], [8.209, 4.738, 10.242], [7.86, 2.366, 6.561], [4.117, 4.88, 4.126], [2.434, 2.399, 6.357], [1.902, 10.536, 6.088], [10.628, 2.198, 6.01], [5.265, 1.225, 6.106], [7.326, 6.805, 2.112], [10.448, 10.299, 3.844], [4.522, 6.954, 1.782], [4.149, 0.298, 8.942], [9.546, 10.284, 1.114], [0.44, 5.114, 3.519], [7.324, 7.705, 9.743], [6.12, 9.635, 7.519], [7.897, 0.444, 9.005], [9.319, 10.336, 6.791], [0.531, 0.477, 8.696], [0.467, 3.957, 0.716], [9.821, 7.618, 3.969], [3.229, 1.847, 0.821], [6.512, 10.008, 1.366], [4.9, 7.134, 7.627], [10.233, 4.878, 6.398], [5.806, 2.855, 8.756], [1.739, 7.72, 2.558], [8.059, 8.009, 6.331], [10.582, 6.017, 9.279], [8.388, 1.969, 3.838], [2.442, 6.983, 5.11], [5.552, 1.806, 3.441], [9.924, 8.85, 9.258], [6.929, 10.02, 4.486], [2.405, 5.343, 7.491], [2.286, 6.86, 10.507], [5.784, 6.919, 4.976], [4.598, 8.917, 10.556]], "Zn": [[2.194, 0.676, 2.027], [6.282, 6.318, 8.735], [1.167, 3.505, 2.58], [9.194, 4.948, 8.374], [4.025, 3.972, 8.433], [0.068, 10.247, 10.344], [9.622, 0.997, 2.583], [5.597, 10.595, 3.081], [6.19, 8.676, 5.765], [2.074, 3.15, 10.773], [0.238, 9.579, 7.617], [9.215, 7.191, 10.174], [7.111, 2.598, 2.442], [0.706, 5.844, 0.34], [4.196, 2.965, 2.23], [2.13, 8.683, 5.954], [3.806, 5.723, 0.325], [9.599, 3.409, 10.667], [6.644, 3.712, 7.211], [6.92, 1.209, 5.026], [7.562, 6.241, 5.753]]}}, "run_times": ["melt and quench on the learned potential PET-MAD-S 1.6 (with VASP's single points, to correct its pressure), 3 runs (97 to 99 atoms): 1,828 to 3,782 s each on 16 vCPUs (AMD EPYC).", "r²SCAN+rVV10 relaxation in VASP, 6 runs (97 to 99 atoms): 679 to 2,582 s each on 16 vCPUs (AMD EPYC, Intel Xeon).", "r²SCAN response to a field in VASP, 4 runs (97 to 99 atoms): 2,212 to 4,604 s each on 16 vCPUs (AMD EPYC, Intel Xeon).", "r²SCAN+rVV10 force constants in VASP, 4 runs (97 to 99 atoms): 1,360 to 1,882 s each on 16 vCPUs (AMD EPYC, Intel Xeon).", "r²SCAN+rVV10 elastic constants in VASP, 6 runs (97 to 99 atoms): 2,463 to 4,669 s each on 16 vCPUs (AMD EPYC, Intel Xeon).", "HSE06 levels in VASP, 4 runs (97 to 99 atoms): 245 to 360 s each on 16 vCPUs (AMD EPYC, Intel Xeon).", "r²SCAN optical spectrum in VASP, 4 runs (97 to 99 atoms): 1,511 to 2,741 s each on 16 vCPUs (AMD EPYC, Intel Xeon).", "melt and quench on the learned potential PET-MAD-S 1.6, 3 runs (97 atoms): 8,099 to 8,819 s each on 4 vCPUs (AMD EPYC)."]}